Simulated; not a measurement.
{"formula": "BaVF7", "space_group": "P2_1/m", "property": "band gap under pressure", "method": {"name": "r²SCAN, from cells of slightly less and more volume with the shape and atoms relaxed, at 0 K", "program": "dft", "known_error": "In our tests of r²SCAN on nine mostly stiff crystals without moments, the gap's dE/d ln V was on average 1.0 eV from the measured one and its dE/dP 7 meV per GPa, though a soft crystal's error per GPa can be many times that."}, "notes": ["The remaining notes are on the crystal's structure and ground state.", "The gap of a halide in r²SCAN is typically 25 to 35% too narrow, by our tests."], "caution": "Some of these results are doubtful; see the notes after them.", "structure": {"cell": {"a": 4.858, "b": 7.386, "c": 6.846, "beta": 94.19}, "sites": [["Ba", "2e", 0.0366, 0.25, 0.3138], ["V", "2e", 0.4503, 0.25, 0.7842], ["F", "2e", 0.1606, 0.25, 0.9338], ["F", "2e", 0.5684, 0.25, 0.5229], ["F", "2e", 0.6094, 0.25, 0.0417], ["F", "4f", 0.1988, 0.082, 0.6503], ["F", "4f", 0.342, 0.5512, 0.2097]], "relaxed_in": "r²SCAN", "starting_structure": "a guess, made by putting other elements into a known structure and scaling its cell"}, "values": {"gap_slope_with_pressure_meV_per_GPa": -21.3, "gap_slope_with_log_volume_eV": 0.91, "least_direct_gap_slope_with_log_volume_eV": 0.34, "hydrostatic_bulk_modulus_GPa": 42.6}, "ground_state": {"method": "r²SCAN", "program": "dft", "energy_above_hull_meV_per_atom": 46, "band_gap_eV": 2.73, "magnetic_order": "none"}, "notes_on_the_results": {"notes": ["With 2% less and more volume (steps of 0.02 in ln V), and the shape and atoms relaxed, the pressure changes by +0.90 and −0.80 GPa, which is a bulk modulus of 42.6 GPa. Each 1% of volume changes a by 0.54%, b by 0.17% and c by 0.29%, and the angles too.", "The r²SCAN gap changes by −15 meV when squeezed and by +22 meV when stretched, so dE/d ln V is 0.91 eV and dE/dP is −21.3 meV per GPa.", "The least direct gap changes by −3 meV when squeezed and by +10 meV when stretched, so its dE/d ln V is 0.34 eV and its dE/dP is −7.9 meV per GPa. The two sides differ, so that slope is rough.", "A slope of under 1 eV in the volume is within the method's error, so even its sign is unsure."]}, "run_times": {"this_property": ["r²SCAN relaxation in a fixed cell, 9 runs (18 atoms, 168 k-points): from 11 s (2 steps) to 30 s (6 steps) on 16 vCPUs (AMD EPYC), summing to 2.9 min.", "r²SCAN single point with band energies, 3 runs (18 atoms, 45 k-points): from 8 s (bands at 51 k-points) to 9 s (bands at 47 k-points) on 16 vCPUs (AMD EPYC), summing to 26 s.", "Together these used 54 vCPU-minutes."]}}